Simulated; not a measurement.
{"formula": "HgCd7Te8", "space_group": "F-43m", "property": "surface energy and band edges", "of": {"face": "(3 3 1)", "terminations": ["HgCd3, with 4 Te at 0.37 Å beneath it as cut", "4 Te, with 4 Cd at 0.38 Å beneath it as cut"]}, "method": {"name": "r²SCAN+rVV10 on a slab", "program": "dft"}, "notes": ["The cut breaks 5.9 Cd–Te (2.82 Å) and 0.5 Hg–Te (2.83 Å) bonds per nm², for the two new faces together.", "The slab's two sides differ, so its energy and stress are their means, and any pair of numbers is in the order of the terminations.", "The slab is bare and stoichiometric. A learned potential (PET-OMat) chose its cut.", "The values leave out spin–orbit coupling.", "The remaining notes are on the crystal's structure and ground state.", "Without spin–orbit coupling, a narrow gap in r²SCAN+rVV10 of a compound of Sb, Te, Hg or Tl can be too wide as well as too narrow.", "With spin–orbit coupling a gap in r²SCAN+rVV10 is usually too narrow, so it needn't be nearer the real one than the gap without."], "caution": "Some of these results are doubtful; see the notes after them.", "structure": {"cell": {"a": 13.037}, "sites": [["Hg", "4a", 0, 0, 0], ["Cd", "4b", 0.5, 0.5, 0.5], ["Cd", "24g", 0.0003, 0.25, 0.25], ["Te", "16e", 0.375, 0.375, 0.375], ["Te", "16e", 0.8747, 0.8747, 0.8747]], "relaxed_in": "r²SCAN+rVV10", "starting_structure": "an ordered model of a disordered alloy, made by putting other elements into a structure from the Materials Project or the Crystallography Open Database and relaxing it with the learned potential PET-OMat", "slab": {"atoms": 96, "thickness_A": 17.9, "surface_cell": {"a": 9.22, "b": 20.61, "gamma": 77.1}}}, "values": {"mean_surface_energy_J_per_m2": null, "ionisation_energy_eV": null, "electron_affinity_eV": null}, "ground_state": {"method": "r²SCAN+rVV10", "program": "dft", "energy_above_hull_meV_per_atom": 2, "magnetic_order": "none"}, "notes_on_the_results": {"notes": ["As cut, the slab seems to have an electric field inside, from a polar cut or from charge that passes between its sides, and it wasn't relaxed. Another termination of this face needn't have one. Such a field tilts a slab's levels, and makes its energy depend on its thickness. So its figures are unreliable, and none is given as a value.", "The remaining notes are on the crystal's structure and ground state.", "The ground state's band edges weren't searched for again with spin–orbit coupling, so its gap with that may be too wide."], "on_the_method": {"known_error": "None applies, since it gives no value."}}, "run_times": {"this_property": ["The learned potential PET-OMat, first guess at the structure, which DFT may not use (16 atoms): 9 s on 4 vCPUs (AMD EPYC).", "The learned potential PET-OMat, screening and relaxations of candidate slabs, 4 runs (at most 128 atoms): from 37 s (1 face) to 3.0 min (7 faces) on 16 vCPUs, summing to 6.2 min.", "r²SCAN+rVV10 single point, 17 runs: from 26 s (32 atoms, 16 k-points, cell with vacuum) to 8.0 min (96 atoms, 18 k-points, cell with vacuum) on 16 vCPUs (AMD EPYC), summing to 41 min.", "r²SCAN+rVV10 single point, 5 runs: from 41 s (32 atoms, 4 k-points, cell with vacuum) to 80 s (16 atoms, 96 k-points) on 4 vCPUs (AMD EPYC), summing to 5.6 min.", "r²SCAN+rVV10 relaxation in a fixed cell, 6 runs (cell with vacuum): from 38 s (32 atoms, 9 k-points, 7 steps) to 4.6 min (80 atoms, 6 k-points, 7 steps) on 16 vCPUs (AMD EPYC), summing to 14 min.", "r²SCAN+rVV10 single point with band energies, 3 runs (cell with vacuum): from 68 s (48 atoms, 16 k-points, bands at 8 k-points) to 5.9 min (80 atoms, 12 k-points, bands at 12 k-points) on 16 vCPUs (AMD EPYC), summing to 12 min.", "r²SCAN+rVV10 single point with band energies, 2 runs (16 atoms, bands at 1 k-point): 14 s (3×3×3 k-mesh) and 19 s (4×4×4 k-mesh) on 4 vCPUs (AMD EPYC).", "HSE06 single point (16 atoms, 3×3×3 k-mesh): 31 s on 16 vCPUs (AMD EPYC).", "HSE06 single point, 2 runs (48 atoms, 4 k-points, cell with vacuum): 63 min to 2.3 h each on 32 vCPUs.", "HSE06 single point (32 atoms, 4 k-points, cell with vacuum): 24 min on 16 vCPUs (AMD EPYC).", "Together these used 135 vCPU-hours.", "These runs were for 6 cuts of its faces together."]}}